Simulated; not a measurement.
{"formula": "CuMnO2", "space_group": "C2/m", "property": "band gap and magnetic moments under pressure", "method": {"name": "r²SCAN+U (U = 1.7 eV on Mn), from cells of slightly less and more volume with the shape and atoms relaxed, at 0 K", "program": "dft", "known_error": "In our tests of r²SCAN on nine mostly stiff crystals without moments, the gap's dE/d ln V was on average 1.0 eV from the measured one and its dE/dP 7 meV per GPa, though a soft crystal's error per GPa can be many times that, and those tests say nothing of a magnet's slopes."}, "notes": ["The remaining notes are on the crystal's structure and ground state.", "In our tests on oxides, the gap in r²SCAN with a U missed measured ones by 0.5 eV on average, and was about as often too wide as too narrow.", "r²SCAN+U can choose the wrong magnetic order, or give one to a crystal that really has none."], "caution": "Some of these results are doubtful; see the notes after them.", "values": {"gap_slope_with_pressure_meV_per_GPa": 9.7, "gap_slope_with_log_volume_eV": -1.08, "least_direct_gap_slope_with_log_volume_eV": -0.88, "log_moment_slope_with_log_volume": 0.25, "hydrostatic_bulk_modulus_GPa": 112}, "measured": ["The measured bulk modulus is 116 GPa, by x-ray diffraction under pressure, on a powder (Lawler et al., arXiv:2104.06281, 2021).", "A bulk modulus that is fitted to volumes under pressure depends on how fast the fit lets it rise with pressure, and can be off by several per cent. At room temperature it also tends to lie below its value at 0 K.", "Measured: bulk modulus 116 GPa (monoclinic distorted delafossite, powder, synchrotron XRD in diamond anvil cell)."], "structure": {"cell": {"a": 5.617, "b": 2.895, "c": 5.87, "beta": 103.99}, "sites": [["Cu", "2a", 0, 0, 0], ["Mn", "2d", 0, 0.5, 0.5], ["O", "4i", 0.0937, 0, 0.3197]], "relaxed_in": "r²SCAN+U (U = 1.7 eV on Mn)", "starting_structure": "a calculated one from the Materials Project"}, "ground_state": {"method": "r²SCAN+U", "program": "dft", "energy_above_hull_meV_per_atom": 0, "band_gap_eV": 0.75, "magnetic_order": "antiferromagnetic"}, "notes_on_the_results": {"notes": ["With 2% less and more volume (steps of 0.02 in ln V), and the shape and atoms relaxed, in the same magnetic order, the pressure changes by +2.37 and −2.10 GPa, which is a bulk modulus of 112 GPa. Each 1% of volume changes a by 0.70%, b by 0.25% and c by 0.10%, and the angles too.", "The r²SCAN+U gap changes by +22 meV when squeezed and by −21 meV when stretched, so dE/d ln V is −1.08 eV and dE/dP is 9.7 meV per GPa.", "The least direct gap changes by +16 meV when squeezed and by −19 meV when stretched, so its dE/d ln V is −0.88 eV and its dE/dP is 7.9 meV per GPa.", "The integral of the spin density's size, which is 1.04 μB per atom, changes by −0.50% when squeezed and by +0.49% when stretched, so d ln m/d ln V is 0.25.", "A slope of under 1 eV in the volume is within the method's error, so even its sign is unsure.", "The remaining notes are on the crystal's structure and ground state.", "In its magnetic order, a distortion strains the crystal by up to 0.3%, which is averaged out in the structure that is given."]}, "run_times": {"this_property": ["r²SCAN+U relaxation in a fixed cell, 9 runs (8 atoms, 420 k-points, spin-polarised): from 12 s (1 step) to 39 s (4 steps) on 16 vCPUs (AMD EPYC), summing to 3.8 min.", "r²SCAN+U single point with band energies, 3 runs (8 atoms, 420 k-points, bands at 159 k-points, spin-polarised): 12 to 16 s each on 16 vCPUs (AMD EPYC), summing to 43 s.", "Together these used 73 vCPU-minutes."]}}